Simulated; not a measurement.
{"formula": "Au(SeO3)Cl", "space_group": "P-1", "property": "point defect", "of": {"defect": "interstitial Li"}, "method": {"name": "r²SCAN+rVV10 supercell at one k-point, searched from several starting structures in PBEsol, corrected for its size, and set against HSE06's band edges", "program": "VASP 6.6.1, with our DFT code for the band edges and the permittivity, and pydefect 0.10.1 for the correction"}, "notes": ["Charges from +1 to −1 were calculated, in a supercell of 72 atoms whose images lie 10.8 Å apart. There, at one mean-value k-point, away from Γ, VASP relaxed six defect structures with PBEsol, and then, with r²SCAN+rVV10, the best at each charge that the defect held. A relaxation stops, often at its first step in the second functional, once it is predicted to gain under 4 meV more in the first or 8 meV in the second, and that gain is counted. One that runs out of steps may have up to 50 meV left. The size correction (after Kumagai and Oba) uses a static permittivity of 4.0 to 8.3 by axis.", "Only its likeliest places were calculated, so a lower one may have been missed. Only the nearest neighbours are listed, so longer bonds may be left out. HSE06 often makes so wide a gap too narrow, by a few tenths of an eV or, in the widest, by over 2 eV, so levels may lie further from one edge or both than is given, and one just inside the true gap may be missed. The edges' error also passes into the formation energies of charged states, and of those with a shallow or localised carrier.", "The remaining notes are on the crystal's structure and ground state.", "In our tests on compounds of Rh, Ir, Pd, Pt or Au with oxygen or a halogen, the gap in r²SCAN+rVV10 was typically 30 to 50% narrower than HSE06's, which may itself be too wide."], "caution": "Some of these results are doubtful; see the notes after them.", "structure": {"cell": {"a": 4.171, "b": 9.725, "c": 10.543, "alpha": 80.25, "beta": 87.65, "gamma": 86.92}, "sites": [["Au", "1a", 0, 0, 0], ["Au", "1b", 0, 0, 0.5], ["Au", "2i", 0.003, 0.5801, 0.1864], ["Se", "2i", 0.2212, 0.7134, 0.8982], ["Se", "2i", 0.3072, 0.1337, 0.7263], ["Cl", "2i", 0.2719, 0.1992, 0.432], ["Cl", "2i", 0.357, 0.497, 0.654], ["O", "2i", 0.0288, 0.7628, 0.2457], ["O", "2i", 0.0864, 0.0043, 0.6831], ["O", "2i", 0.0695, 0.3982, 0.1261], ["O", "2i", 0.0886, 0.1706, 0.0699], ["O", "2i", 0.3447, 0.6468, 0.0502], ["O", "2i", 0.3766, 0.0459, 0.8788]], "relaxed_in": "r²SCAN+rVV10", "starting_structure": "a measured one from the Crystallography Open Database"}, "values": {"host_band_gap_eV": 2.75, "stable_charges": [1, 0], "further_charges_may_be_stable": true, "transition_levels": [{"charges": "+1/0", "above_valence_band_eV": null, "below_conduction_band_eV": null}], "formation_energy_with_fermi_level_at_valence_band_top_eV": {"+1": -0.94, "0": null}, "formation_energy_with_fermi_level_in_mid_gap_eV": 0.44, "growth_for_these_energies": {"chemical_potentials_from_elements_at_0_K_eV": {"Li": -3.95}, "in_equilibrium_with": ["elemental Au", "solid AuCl₂ from the Materials Project", "solid SeO₂ from the Materials Project", "solid Li₂SeO₄ from the Materials Project"]}, "unpaired_electrons": {"+1": 0, "0": 1}}, "ground_state": {"method": "r²SCAN+rVV10", "program": "our DFT code", "energy_above_hull_meV_per_atom": 0, "magnetic_order": "none"}, "notes_on_the_results": {"notes": ["Aligned by the mean electrostatic potential, HSE06's valence-band top lies 0.65 eV below r²SCAN+rVV10's, and its conduction-band bottom 0.46 eV above r²SCAN+rVV10's, whose gap is 1.65 eV with the supercell's settings. These values leave out spin–orbit coupling, which hardly changes the ground state's gap. Unless it is said below, a deep level stays put while those edges move, so its depth changes by that edge's shift.", "It isn't known whether the defect can turn negative.", "At a charge of +1, it has 1 O at 2.15 Å and 4 Cl at 2.48 to 2.77 Å. At a charge of 0 the defect has the localised electron. 42% of its orbital is on one Au, with 11% on one Cl and 28% in all on three O nearby. The Au's 3 bonds to O, of 1.98 to 2.03 Å, lengthen by between 0.10 and 0.14 Å, and its bond to Cl, of 2.28 Å, lengthens by 0.09 Å.", "By these energies the crystal can't form from Cl₂ and O₂ at 1000 K and 1 bar (−1.20 eV for Cl and −1.10 eV for O), so the growth that needs the least of those gases is taken, whether or not it is the best. From its element at 0 K, whatever else that would form, it costs 3.95 eV less.", "The following capture's numbers are only for information, and aren't settled, since the energy of one of its two charges isn't. At a charge of 0 the defect can capture a hole from the valence-band top, which frees 1.93 eV. The atoms then move, by 3.3 amu^½ Å in mass-weighted distance, and give 0.56 eV to phonons, so the emission peaks at 1.37 eV. Of that relaxation, 0.10 eV is the correction for the cell's size, mostly for the ions' polarisation beyond it. The motion and its forces are only those within the cell. By the forces that set off that motion, the phonons' mean energy is 62 meV, and so the Huang–Rhys factor is 9.0. That makes the band 0.44 eV wide at half its height in the cold, and 0.48 eV at 300 K. The two states' parabolas cross 0.83 eV up, which is the classical barrier to capture without light. Any error in HSE06's gap passes into these energies.", "At a charge of 0 the electron is loosely trapped. In our tests such ones came out up to 1.1 eV deeper than in HSE06, so that charge's energy and levels aren't settled.", "These numbers aren't settled, and are only for information. With the Fermi level at the valence-band top, the formation energy came out at 1.00 eV at a charge of 0. A localised carrier's energy is from an orbital of the distorted cell without it, and moves with its band edge from r²SCAN to HSE06. Counted from the valence-band top, the runs put the level (+1/0) at 1.93 eV.", "With the Fermi level less than 0.94 eV above the valence-band top its energy is below zero, so it would form until it had pushed the Fermi level back."], "on_the_method": {"known_error": "This sort of defect wasn't checked systematically, but donors' levels deeper than 0.1 eV were 0.4 eV from measured ones on average, and anion vacancies' 0.6 eV; formation energies were 0.5 eV off for Schottky and Frenkel pairs, nearly all in halides, and a like calculation of neutral oxygen vacancies was 0.8 eV off."}}, "run_times": {"this_property": ["Our DFT code, r²SCAN single point (24 atoms, 24 k-points): 25 s on 4 vCPUs (AMD EPYC).", "Our DFT code, r²SCAN single point (24 atoms, 96 k-points): 20 s on 16 vCPUs (AMD EPYC).", "Our DFT code, r²SCAN single point with band energies, 3 runs (24 atoms, 24 k-points): from 13 s (bands at 30 k-points) to 21 s (bands at 109 k-points) on 16 vCPUs (AMD EPYC), summing to 54 s.", "Our DFT code, HSE06 single point with band energies (24 atoms, 24 k-points, bands at 1 k-point): 4.6 min on 16 vCPUs (Intel Xeon).", "Our DFT code, r²SCAN single point with band energies (24 atoms, 56 k-points, bands at 4 k-points): 14 s on 16 vCPUs (Intel Xeon).", "Our DFT code, r²SCAN DFPT Γ-point phonons, permittivity and Born charges with their ground state (24 atoms, 40 k-points, further k-points of its own for the field's response): 4.0 min on 16 vCPUs (Intel Xeon).", "pydefect, finite-size charge corrections, 11 runs: 2 to 5 s each on 4 vCPUs, summing to 30 s.", "Its runs, timed or not, include those on the perfect crystal, and any on an element, but not those behind its hull of competing phases."]}}